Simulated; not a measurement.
{"formula": "Na2YScS4", "space_group": "P2/m", "property": "orbital make-up of the electronic states", "method": {"name": "r²SCAN, with Löwdin's projections of the states", "program": "our DFT code", "known_error": "In our tests on 61 crystals, our DFT code and VASP agreed within 0.05 eV on a centre and 1 point on a share nine times in ten, but another choice of orbitals often changes a share by 10 to 60% of itself, and typically moves a centre by 0.1 eV, or by 0.3 for an early metal's d and 0.7 for a metal's p."}, "notes": ["Our DFT code projects the states on free atoms' orbitals, made orthogonal by Löwdin's method, and our own script averages over energy, so counts and shares are approximate.", "A shell's centre is the mean energy of the middle 80% of its filled states, over all its element's atoms, and its marks are the means around their 10% and 90% points. Its count includes its share of the bonds, so a formally empty shell has one too.", "Energies are from the valence-band top, and states are counted down to −17 eV. A shell may have gaps between its marks, so its centre is a mean and needn't be a level. Weight in a distant band can pull a mark far out, and the centre too.", "The shares of the highest filled and the lowest empty state are means over any states that are degenerate with them. Those within 0.3 eV can differ, since a flatter band nearby can outweigh that state.", "The rest of the states lies in shells that aren't named, such as most elements' outer s, or in no orbital, as between the atoms. Most metals' empty p shells aren't projected on, so their neighbours' counts and shares take in part of that weight.", "The d shells of Y and Sc are wide enough to take in part of the neighbours' states, so their weight in the filled states can be too high.", "The remaining notes are on the crystal's structure and ground state.", "The gap in r²SCAN is typically 20 to 30% too narrow, by our tests."], "values": {"filled_shells": {"Y 4d": {"electrons_per_atom": 1.8, "centre_eV": null, "lower_mark_eV": null, "upper_mark_eV": -1.2}, "Sc 3d": {"electrons_per_atom": 1.5, "centre_eV": null, "lower_mark_eV": null, "upper_mark_eV": -1.2}, "S 3p": {"electrons_per_atom": 5.0, "centre_eV": -1.73, "lower_mark_eV": -3.0, "upper_mark_eV": -0.6}}, "shares_within_0.3_eV_of_the_valence_band_top_percent": {"S 3p": 96, "Y 4d": 1, "Sc 3d": 1, "the rest": 2}, "shares_within_0.3_eV_of_the_conduction_band_bottom_percent": {"Sc 3d": 61, "Y 4d": 22, "S 3p": 8, "the rest": 9}, "shares_of_the_highest_filled_state_percent": {"S 3p": 99, "the rest": 1}, "shares_of_the_lowest_empty_state_percent": {"Sc 3d": 57, "Y 4d": 26, "S 3p": 7, "the rest": 9}}, "structure": {"cell": {"a": 6.706, "b": 3.871, "c": 6.964, "beta": 108.71}, "sites": [["Na", "1a", 0, 0, 0], ["Na", "1e", 0.5, 0.5, 0], ["Y", "1f", 0, 0.5, 0.5], ["Sc", "1g", 0.5, 0, 0.5], ["S", "2m", 0.2534, 0, 0.7256], ["S", "2n", 0.2708, 0.5, 0.2802]], "relaxed_in": "r²SCAN", "starting_structure": "a calculated one from the Alexandria database"}, "ground_state": {"method": "r²SCAN", "program": "our DFT code", "energy_above_hull_meV_per_atom": 13, "magnetic_order": "none"}, "notes_on_the_results": {"notes": ["Part of Y 4d lies far down, among the s bands, which pull its lower mark down to −11.4 eV, and can pull its centre too, which comes out at −3.19 eV, so neither is given as a value.", "Part of Sc 3d lies far down, among the s bands, which pull its lower mark down to −8.2 eV, and can pull its centre too, which comes out at −2.26 eV, so neither is given as a value."]}, "run_times": {"this_property": ["Our DFT code, r²SCAN single point with density of states (8 atoms, 112 k-points, 1,134-point k-mesh for the density of states): 17 s on 16 vCPUs (Intel Xeon)."]}}